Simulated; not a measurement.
{"formula": "Cu3Mn(PO4)4", "space_group": "Pm", "property": "band gap", "method": {"name": "HSE06, without phonons or spin–orbit coupling", "program": "dft", "known_error": "In our tests on 44 magnetic insulators of 3d metals, HSE06 missed the measured gap, mostly an edge of absorption, by 0.7 eV on average, and was usually too wide."}, "notes": ["HSE06 can hold up moments and open a false gap in a compound that is really a metal, as many with one d electron or a mixed valence are.", "The remaining notes are on the crystal's structure and ground state.", "r²SCAN binds monovalent Cu in oxides too weakly against divalent Cu and the metal, by about 0.1 eV for each Cu atom in our test against measurement. So it makes Cu₂O unstable against CuO and Cu, though the real one is stable.", "r²SCAN+U can choose the wrong magnetic order, or give one to a crystal that really has none."], "caution": "The crystal's structure or ground state is in some doubt; see the notes after the results.", "values": {"band_gap_eV": 1.03, "gap_type": "direct", "valence_top_at": "Γ", "conduction_bottom_at": "Γ", "least_direct_gap_eV": 1.03, "sizes_of_the_largest_moments_within_atomic_spheres_μB": {"Mn": 3.28}}, "structure": {"cell": {"a": 5.131, "b": 5.954, "c": 9.885, "beta": 92.04}, "sites": [["Cu", "1a", 0, 0, 0], ["Cu", "1a", 0.2349, 0, 0.4997], ["Cu", "1b", 0.5007, 0.5, 0.8754], ["Mn", "1b", 0.7924, 0.5, 0.3859], ["P", "1a", 0.4184, 0, 0.8026], ["P", "1a", 0.8098, 0, 0.2946], ["P", "1b", -0.0616, 0.5, 0.0759], ["P", "1b", 0.3229, 0.5, 0.5759], ["O", "1a", 0.1066, 0, 0.3264], ["O", "1a", 0.1259, 0, 0.8283], ["O", "1a", 0.4495, 0, 0.6482], ["O", "1a", 0.7798, 0, 0.1393], ["O", "1b", -0.0133, 0.5, 0.2295], ["O", "1b", 0.2788, 0.5, 0.7285], ["O", "1b", 0.613, 0.5, 0.551], ["O", "1b", 0.6417, 0.5, 0.0483], ["O", "2c", 0.0778, 0.3009, 0.0096], ["O", "2c", 0.1667, 0.3049, 0.5061], ["O", "2c", 0.5697, 0.1983, 0.8676], ["O", "2c", 0.6726, 0.2024, 0.3557]], "relaxed_in": "r²SCAN+U (U = 1.7 eV on Mn)", "starting_structure": "a calculated one from the Materials Project"}, "ground_state": {"method": "r²SCAN+U", "program": "dft", "energy_above_hull_meV_per_atom": 70, "band_gap_eV": 0.0, "magnetic_order": "ferromagnetic", "kind_of_order_is_decided_in_this_method": false}, "notes_on_the_results": {"notes": ["Both edges belong to the majority spin.", "The structure was relaxed as a metal's, since r²SCAN+U leaves it no gap.", "The remaining notes are on the crystal's structure and ground state.", "The crystal's relaxation moved far from the starting structure.", "The magnetic order is undecided, since the lowest states are too close to rank with confidence.", "The crystal comes out as a metal with its U, which suits insulators: a U favours moments, and an order of charges or orbitals that would open a gap can be missed."]}, "run_times": {"this_property": ["HSE06 single point with band energies, 2 runs (24 atoms, 60 k-points, spin-polarised): 18 min (bands at 2 k-points) and 19 min (bands at 5 k-points) on 16 vCPUs (AMD EPYC)."]}}